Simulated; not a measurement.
{"formula": "Y3Al5O12", "space_group": "Ia-3d", "property": "a dopant's or impurity's charge states, levels and formation energy", "of": {"defect": "Ni on Al's site", "site": ["Al", "16a", 0, 0, 0]}, "series": ["Guests on Al's site in Y3Al5O12 (Ia-3d)", "Ni on Al's site in different crystals"], "results": {"r²SCAN": {"method": {"name": "r²SCAN supercell at one k-point, searched from several starting structures in PBEsol, corrected for its size, and set against HSE06's band edges, with the energies of the states that are stable or nearly so from a larger supercell of 160 atoms", "program": "VASP 6.6.1 for the supercells and the alignment of the band edges, and our DFT code for the host's permittivities, gap in HSE06 and competing phases, with our own scripts for the search, the relaxations and the size correction", "known_error": "As it's run here, against 45 measured levels of 3d metals on a site (19 in Si or Ge), this method was 0.21 eV off on average, or 17% of the gap (101% at worst), and mostly too high, where guessing mid-gap is 24% off. Any that it didn't find in the gap (8) count as at its edge. That missed our pass mark, since it often mistook the change from one guest to another. As it's run here, 30 levels of 3d metals were 0.19 eV from measured ones on average, or 22% of their mean depth, and mostly too high. Any that it didn't find in the gap (1) count as at its edge. The tests of the method as it's run here weren't blind: the calculation, and our rules for which values count, were refined after results on those cases had been seen, though nothing was fitted to them. With earlier builds and no larger supercell, a blind test passed our mark on 28 levels of Ti to Cu, nearly all in tetrahedral semiconductors, whose depths were 0.18 eV from measured ones on average (21% of the mean depth), though both in gaps of over 3.5 eV were 0.8 eV too high. Formation energies were checked only for 8 interstitial 3d metals in Si, and were 0.43 eV (16%) from measured ones on average, and mostly too low.", "formation_energies": "They are VASP's, all lowered by 0.16 eV, which is our DFT code's difference from it on single points at a charge of −1, each with its own elements. That is because VASP's PAW files here are lighter."}, "values": {"host_band_gap_in_HSE06_eV": 6.25, "stable_charges": [1, 0, -1], "transition_levels": [{"charges": "+1/0", "above_valence_band_eV": 2.08, "below_conduction_band_eV": 4.18}, {"charges": "0/-1", "above_valence_band_eV": 2.59, "below_conduction_band_eV": 3.67}], "formation_energy_with_fermi_level_at_valence_band_top_eV": {"+1": -1.31, "0": 0.77, "-1": 3.35, "-2": 10.19, "-3": 16.76}, "formation_energy_with_fermi_level_in_mid_gap_eV": 0.23, "growth_for_these_energies": {"favours_the_defect": "most", "chemical_potentials_from_elements_at_0_K_eV": {"Ni": -1.31, "Al": -6.84}, "in_equilibrium_with": ["O₂ gas at 1000 K and 1 bar", "solid NiO from the Materials Project", "solid YNiO₃ from the Materials Project"]}, "unpaired_electrons": {"+1": 0, "0": 1, "-1": 2}, "capture_of_a_carrier": {"charge_before": 0, "captures": "electron", "zero_phonon_line_eV": 3.67, "relaxation_energy_eV": 1.26, "mean_phonon_energy_meV": 76, "huang_rhys_factor": 16.5, "classical_barrier_to_nonradiative_capture_eV": 1.14, "emission_peak_if_radiative_eV": 2.4, "emission_width_at_300_K_eV": 0.77}}, "bader_charges": {"method": "Bader's partition of r²SCAN's density in our DFT code, on VASP's structures and spins, in units of e. They are usually much smaller than formal charges.", "by_the_cell's_charge": {"+1": {"guest": 1.63, "atom_that_it_replaces": 2.61, "nearest_neighbours": [{"element": "O", "count": 6, "mean_charge": -1.37, "in_the_perfect_crystal": -1.64}]}, "0": {"guest": 1.51, "atom_that_it_replaces": 2.61, "nearest_neighbours": [{"element": "O", "count": 6, "mean_charge": -1.46, "in_the_perfect_crystal": -1.64}]}, "−1": {"guest": 1.32, "atom_that_it_replaces": 2.61, "nearest_neighbours": [{"element": "O", "count": 6, "mean_charge": -1.54, "in_the_perfect_crystal": -1.64}]}}}, "second_code": {"method": "Our DFT code repeated the stable states in r²SCAN as single points on VASP's structures and spins, with its own PAW files and its own energies of the elements. It then searched each for a lower electronic state, with the spin free and the atoms held. The structures, the band edges, any change in a larger supercell and any hydrogen-like estimate are taken from the first calculation, so those aren't checked.", "levels_above_valence_band": {"(+1/0)": {"VASP_eV": 2.08, "dft_eV": 2.1, "difference_as_percent_of_the_gap": 0.4}, "(0/−1)": {"VASP_eV": 2.59, "dft_eV": 2.62, "difference_as_percent_of_the_gap": 0.5}}, "formation_energy_from_the_elements_in_mid_gap": {"VASP_eV": 5.92, "dft_eV": 5.76, "difference_as_percent": -2.6}, "search_by_charge": {"+1": "It found no state more than 0.05 eV lower.", "0": "It found no state more than 0.05 eV lower.", "−1": "It found no state more than 0.05 eV lower."}}, "g0w0": {"method": "Our DFT code ran G₀W₀ from r²SCAN, without spin–orbit coupling, on the host's own cell, with a k-mesh of 2×2×2, and on the defect's closed shells, with the supercell's 80 sites and one k-point. A closed shell's quasiparticle gives the level with the atoms held, and our own code corrects that for the cell's size, taking its charge as a point. VASP's energy of the relaxation that follows is added where an electron leaves, and subtracted where one arrives. A level that takes several electrons at once is the mean of its steps. These levels weren't converged in the cell's size or checked against measurements, and a d or f level can depend strongly on the functional from which G₀W₀ starts.", "host's_gap_eV": 7.38, "levels": {"(+1/0)": {"r²SCAN's_level_as_percent_of_HSE06's_gap": 33, "G₀W₀'s_level_above_its_valence_band_eV": 2.44, "as_percent_of_its_gap": 33, "steps": [{"from_charge": 1, "to_charge": 0, "G₀W₀'s_level_with_the_atoms_held_eV": 3.51, "r²SCAN's_relaxation_energy_eV": 1.06, "change_in_a_larger_supercell_eV": -0.01}]}}}}, "HSE06": {"method": {"name": "HSE06 supercell at one k-point, with the atoms relaxed from where r²SCAN left them after a search in PBEsol, and also from where the other hybrid did, and corrected for its size, with r²SCAN's changes of energy in a larger supercell of 160 atoms", "program": "Our DFT code, after the semilocal runs in VASP 6.6.1, with our own scripts for the search, the relaxations and the size correction", "known_error": "As it's run here, against 45 measured levels of 3d metals on a site (19 in Si or Ge), this method was 0.18 eV off on average, or 16% of the gap (101% at worst), where guessing mid-gap is 24% off. Any that it didn't find in the gap (7) count as at its edge. That missed our pass mark, since it often mistook the change from one guest to another. As it's run here, 30 levels of 3d metals were 0.18 eV from measured ones on average, or 21% of their mean depth. Any that it didn't find in the gap (5) count as at its edge. The tests of the method as it's run here weren't blind: the calculation, and our rules for which values count, were refined after results on those cases had been seen, though nothing was fitted to them."}, "values": {"host_band_gap_eV": 6.28, "stable_charges": [1, 0, -1], "transition_levels": [{"charges": "+1/0", "above_valence_band_eV": 1.48, "below_conduction_band_eV": 4.81}, {"charges": "0/-1", "above_valence_band_eV": 2.1, "below_conduction_band_eV": 4.19}], "capture_of_a_carrier": {"charge_before": 0, "captures": "electron", "zero_phonon_line_eV": 4.19, "relaxation_energy_eV": 1.42, "mean_phonon_energy_meV": 78, "huang_rhys_factor": 18.2, "classical_barrier_to_nonradiative_capture_eV": 1.34, "emission_peak_if_radiative_eV": 2.76, "emission_width_at_300_K_eV": 0.83}}}, "DD-RSH-CAM": {"method": {"name": "DD-RSH-CAM supercell at one k-point, with the atoms relaxed from where r²SCAN left them after a search in PBEsol, and also from where the other hybrid did, and corrected for its size, with r²SCAN's changes of energy in a larger supercell of 160 atoms", "program": "Our DFT code, after the semilocal runs in VASP 6.6.1, with our own scripts for the search, the relaxations and the size correction", "known_error": "As it's run here, against 42 measured levels of 3d metals on a site (19 in Si or Ge), this method was 0.23 eV off on average, or 19% of the gap (89% at worst), where guessing mid-gap is 24% off. Any that it didn't find in the gap (7) count as at its edge. That missed our pass mark, since it often mistook the change from one guest to another. It gave no value for 3 more. As it's run here, 27 levels of 3d metals were 0.44 eV from measured ones on average, or 51% of their mean depth. We count that as a miss. Any that it didn't find in the gap (7) count as at its edge. It gave no value for 3 more, which may be the harder ones. The tests of the method as it's run here weren't blind: the calculation, and our rules for which values count, were refined after results on those cases had been seen, though nothing was fitted to them."}, "values": {"host_band_gap_eV": 8.08, "stable_charges": [1, 0, -1, -2], "transition_levels": [{"charges": "+1/0", "above_valence_band_eV": 0.7, "below_conduction_band_eV": 7.37}, {"charges": "0/-1", "above_valence_band_eV": 2.95, "below_conduction_band_eV": 5.13}, {"charges": "-1/-2", "above_valence_band_eV": 7.91, "below_conduction_band_eV": 0.17}], "capture_of_a_carrier": {"charge_before": 0, "captures": "electron", "zero_phonon_line_eV": 5.13, "relaxation_energy_eV": 1.21, "mean_phonon_energy_meV": 80, "huang_rhys_factor": 15.1, "classical_barrier_to_nonradiative_capture_eV": 3.2, "emission_peak_if_radiative_eV": 3.93, "emission_width_at_300_K_eV": 0.77}}}}, "agreement": "The functionals r²SCAN, HSE06 and DD-RSH-CAM agree that this defect can turn positive (a donor level) or negative (an acceptor level), but not on its charges: in r²SCAN and HSE06 it is stable at a charge of +1, 0 and −1; in DD-RSH-CAM at +1, 0, −1 and −2. A level counts here however deep it is, and needn't dope the crystal. Of the levels that can be compared, (+1/0) differs most: r²SCAN, HSE06 and DD-RSH-CAM put it 33%, 24% and 9% of the way up their gaps, and differ by 24% of the gap. These results aren't independent: the hybrids start from r²SCAN's structures and spins, or from each other's, and try no other charge, and r²SCAN takes HSE06's band edges. At a charge of 0 their spins differ, with a net moment of 1 μB in r²SCAN, 1 μB in HSE06 and 3 μB in DD-RSH-CAM.", "formation_energy_from_the_elements_in_mid_gap": {"about": "The guest comes from its element at 0 K, and any atom that it replaces returns to its own, so no compound limits their chemical potentials. The Fermi level is in the middle of HSE06's gap, and each method has its own lowest charge there. The elements have r²SCAN's structures and magnetic orders in each method, but for weak moments and moves worth under 0.05 eV, and any change that r²SCAN found in a larger supercell is added in each. Unless it's noted otherwise, the r²SCAN and rev-vdW-DF2 values are VASP's, shifted by our DFT code's difference from it on single points in r²SCAN. The HSE06 value comes from the same code and supercells as its levels, with no dispersion forces. The rev-vdW-DF2 value comes from single points in VASP on r²SCAN's structures and spins, at each charge within 0.5 eV of the lowest in r²SCAN. HSE06's and rev-vdW-DF2's formation energies haven't been checked against measurements. HSE06's value rests on elemental Ni, and a hybrid is poorly suited to a magnetic metal.", "r²SCAN": {"program": "VASP, shifted towards our DFT code", "charge": -1, "energy_eV": 5.76}, "HSE06": {"program": "our DFT code", "charge": -1, "energy_eV": 4.82, "by_charge_with_fermi_level_at_valence_band_top_eV": {"+1": 4.39, "0": 5.87, "−1": 7.96}}, "rev-vdW-DF2": {"program": "VASP, shifted towards our DFT code", "charge": -1, "energy_eV": 6.45}, "agreement": {"on_the_sign": "they agree", "spread_eV": 1.63, "spread_as_percent_of_the_mean_size": 29}}, "explaining_quantities": {"about": "These are for the first supercell, and the charges that came out stable, except those whose energy is only an estimate. Each functional relaxes from the last one's structure, and stops once it's predicted to gain under 8 meV more (16 in r²SCAN, after its first step), so distances may be a few hundredths of an Å off its own minimum, or still the last one's. One k-point can split bonds that should be equal, by as much as 6% for a soft centre in a narrow gap, and so a splitting of that size doesn't show a real distortion. A guest's move off its site may be false too. Orbitals are Kohn–Sham ones at the supercell's one k-point, which misses the band edges, and count from that functional's own valence-band top with no correction for the cell's charge, so they aren't transition levels. The nearest atoms needn't all be bonded.", "host_band_edges_on_r²SCAN's_structure_with_the_mean_potentials_aligned": {"r²SCAN": {"valence_band_top_eV": 0.0, "conduction_band_bottom_eV": 5.12}, "HSE06": {"valence_band_top_eV": -0.83, "conduction_band_bottom_eV": 5.42}}, "host_static_permittivity_in_r²SCAN_principal_values": [11.2, 11.2, 11.2], "r²SCAN": {"moments_and_shares": "within VASP's atomic spheres", "nearest_atoms_of_the_replaced_atom_Å": {"O": [1.92, 1.92, 1.92, 1.92, 1.92, 1.92]}, "by_charge": {"+1": {"no_atom_moved_in_this_functional": true, "nearest_atoms_Å": {"O": [1.88, 1.89, 1.89, 1.89, 1.89, 1.89]}, "guest_off_its_site_Å": 0.0, "largest_move_of_a_host_atom_Å": 0.04, "the_cell's_moment_μB": 0, "highest_filled_orbital": {"eV": -0.13, "percent_on_the_guest": 0}, "lowest_empty_orbital": {"eV": 1.81, "percent_on_the_guest": 57}}, "0": {"no_atom_moved_in_this_functional": true, "nearest_atoms_Å": {"O": [1.91, 1.91, 1.92, 1.92, 2.06, 2.06]}, "guest_off_its_site_Å": 0.0, "largest_move_of_a_host_atom_Å": 0.15, "the_cell's_moment_μB": 1, "moment_on_the_guest_μB": 0.87, "highest_filled_orbital": {"eV": 1.2, "percent_on_the_guest": 49}, "lowest_empty_orbital": {"eV": 1.92, "percent_on_the_guest": 58}}, "-1": {"no_atom_moved_in_this_functional": true, "nearest_atoms_Å": {"O": [2.05, 2.05, 2.05, 2.05, 2.05, 2.05]}, "guest_off_its_site_Å": 0.0, "largest_move_of_a_host_atom_Å": 0.14, "the_cell's_moment_μB": 2, "moment_on_the_guest_μB": 1.67, "highest_filled_orbital": {"eV": 1.71, "percent_on_the_guest": 87}, "lowest_empty_orbital": {"eV": 5.27, "percent_on_the_guest": 70}}}}, "HSE06": {"moments_and_shares": "Hirshfeld's and Voronoi's, in our DFT code", "nearest_atoms_of_the_replaced_atom_Å": {"O": [1.93, 1.93, 1.92, 1.93, 1.93, 1.93]}, "by_charge": {"+1": {"nearest_atoms_Å": {"O": [1.88, 1.88, 1.88, 1.88, 1.88, 1.88]}, "guest_off_its_site_Å": 0.0, "largest_move_of_a_host_atom_Å": 0.05, "the_cell's_moment_μB": 0, "highest_filled_orbital": {"eV": -0.15, "percent_on_the_guest": 0}, "lowest_empty_orbital": {"eV": 3.16, "percent_on_the_guest": 52}}, "0": {"nearest_atoms_Å": {"O": [1.91, 1.91, 1.91, 1.91, 2.06, 2.06]}, "guest_off_its_site_Å": 0.0, "largest_move_of_a_host_atom_Å": 0.15, "the_cell's_moment_μB": 1, "moment_on_the_guest_μB": 0.89, "highest_filled_orbital": {"eV": 0.71, "percent_on_the_guest": 25}, "lowest_empty_orbital": {"eV": 3.37, "percent_on_the_guest": 54}}, "-1": {"nearest_atoms_Å": {"O": [2.07, 2.07, 2.07, 2.07, 2.07, 2.07]}, "guest_off_its_site_Å": 0.0, "largest_move_of_a_host_atom_Å": 0.15, "the_cell's_moment_μB": 2, "moment_on_the_guest_μB": 1.72, "highest_filled_orbital": {"eV": 1.03, "percent_on_the_guest": 32}, "lowest_empty_orbital": {"eV": 6.58, "percent_on_the_guest": 1}}}}, "DD-RSH-CAM": {"moments_and_shares": "Hirshfeld's and Voronoi's, in our DFT code", "nearest_atoms_of_the_replaced_atom_Å": {"O": [1.92, 1.92, 1.92, 1.92, 1.92, 1.92]}, "by_charge": {"+1": {"nearest_atoms_Å": {"O": [1.91, 1.91, 1.91, 1.91, 1.91, 1.91]}, "guest_off_its_site_Å": 0.0, "largest_move_of_a_host_atom_Å": 0.04, "the_cell's_moment_μB": 0, "moment_on_the_guest_μB": 1.1, "highest_filled_orbital": {"eV": 0.02, "percent_on_the_guest": 2}, "lowest_empty_orbital": {"eV": 3.52, "percent_on_the_guest": 28}}, "0": {"nearest_atoms_Å": {"O": [1.97, 1.97, 1.97, 1.97, 1.98, 1.98]}, "guest_off_its_site_Å": 0.0, "largest_move_of_a_host_atom_Å": 0.06, "the_cell's_moment_μB": 3, "moment_on_the_guest_μB": 2.48, "highest_filled_orbital": {"eV": -0.09, "percent_on_the_guest": 0}, "lowest_empty_orbital": {"eV": 6.54, "percent_on_the_guest": 86}}, "-1": {"nearest_atoms_Å": {"O": [2.07, 2.07, 2.07, 2.07, 2.07, 2.07]}, "guest_off_its_site_Å": 0.0, "largest_move_of_a_host_atom_Å": 0.16, "the_cell's_moment_μB": 2, "moment_on_the_guest_μB": 1.82, "highest_filled_orbital": {"eV": 0.46, "percent_on_the_guest": 13}, "lowest_empty_orbital": {"eV": 8.39, "percent_on_the_guest": 0}}, "-2": {"nearest_atoms_Å": {"O": [2.05, 2.07, 2.07, 2.07, 2.07, 2.08]}, "guest_off_its_site_Å": 0.03, "largest_move_of_a_host_atom_Å": 0.17, "the_cell's_moment_μB": 1, "moment_on_the_guest_μB": 1.82, "highest_filled_orbital": {"eV": 6.2, "percent_on_the_guest": 0}, "lowest_empty_orbital": {"eV": 8.4, "percent_on_the_guest": 0}}}}}, "structure": {"host": {"relaxed_in": "r²SCAN", "relaxed_by": "our DFT code", "cell": {"a": 12.01}, "sites": [["Y", "24c", 0.125, 0, 0.25], ["Al", "16a", 0, 0, 0], ["Al", "24d", 0.375, 0, 0.25], ["O", "96h", 0.0307, 0.0504, 0.649]], "starting_structure": "a measured one from the Crystallography Open Database"}, "defect_in_r²SCAN": {"supercell_vectors_Å": [[6.005, 6.005, -6.005], [6.005, 6.005, 6.005], [6.005, -6.005, -6.005]], "the_16_nearest_atoms_from_the_guest_by_charge_Å": {"+1": [["O", -0.58, -1.76, 0.35], ["O", -0.36, 0.59, 1.76], ["O", -1.76, 0.36, -0.59], ["O", 1.76, -0.35, 0.59], ["O", 0.36, -0.59, -1.76], ["O", 0.59, 1.76, -0.36], ["Al", 0.03, -2.99, 1.51], ["Al", 2.99, -1.51, -0.03], ["Al", -1.51, -0.02, 2.99], ["Al", -2.99, 1.52, 0.02], ["Al", 1.51, 0.03, -2.99], ["Al", -0.02, 2.99, -1.52], ["Y", 1.51, 0.0, 3.03], ["Y", 0.0, 3.03, 1.52], ["Y", 3.03, 1.52, 0.0], ["Y", -3.03, -1.52, 0.0]], "0": [["O", -0.61, -1.77, 0.37], ["O", 0.61, 1.77, -0.37], ["O", -1.78, 0.37, -0.62], ["O", 1.78, -0.37, 0.62], ["O", 0.37, -0.7, -1.91], ["O", -0.37, 0.7, 1.91], ["Y", -0.01, 2.98, 1.52], ["Y", 0.01, -2.99, -1.52], ["Al", -0.02, 2.99, -1.51], ["Al", 0.01, -2.99, 1.51], ["Al", -2.99, 1.5, 0.01], ["Y", 3.0, 1.5, -0.01], ["Al", 2.99, -1.51, -0.01], ["Y", -3.0, -1.5, 0.0], ["Y", 1.49, 0.01, 3.02], ["Y", -1.49, -0.01, -3.02]], "-1": [["O", 0.38, -0.7, -1.89], ["O", -0.38, 0.7, 1.89], ["O", -0.7, -1.89, 0.38], ["O", 0.7, 1.89, -0.38], ["O", -1.89, 0.38, -0.7], ["O", 1.89, -0.38, 0.7], ["Y", 1.49, 0.0, 2.97], ["Y", 0.0, 2.97, 1.49], ["Y", 0.0, -2.97, -1.49], ["Y", -1.49, 0.0, -2.97], ["Y", 2.97, 1.49, 0.0], ["Y", -2.97, -1.49, 0.0], ["Al", 1.51, -0.01, -3.03], ["Al", -1.51, 0.01, 3.03], ["Al", 0.01, 3.03, -1.51], ["Al", -0.01, -3.03, 1.51]]}}}, "notes": {"on all the methods": ["Charges from +1 to −3 were calculated, in a supercell of 80 atoms whose images lie 10.4 Å apart. There, at one mean-value k-point, away from Γ, VASP relaxed 89 defect structures with PBEsol, and then, with r²SCAN, the best at each charge that the defect held. A relaxation stops, often at its first step in the second functional, once it is predicted to gain under 4 meV more in the first or 8 meV in the second (16 after its first step), and that gain is counted. One that runs out of steps may have up to 50 meV left. The size correction (after Kumagai and Oba) uses a static permittivity of 11.2. Of the structures in PBEsol, 12 began from random distortions on the reported site, at charges of +1, 0 and −1. Where PBEsol left other forms near the best there, the lowest few were relaxed in r²SCAN too. Next, four in PBEsol began from the best structure of a nearby charge. Last, at +1, eleven in PBEsol began with two of the host's O atoms joined. That stage found no clearly lower state that is counted. Each of two sites of Al had its own search through the charges. The numbers here are for the site Al1, on which the defect costs least in r²SCAN, to within 0.05 eV, at a charge of 0.", "The levels on the other site are only for information, and are from r²SCAN's energies in the first supercell, counted from HSE06's valence-band top. On Al2 it costs 0.49 eV more in mid-gap, and has (+2/+1) at 0.54 eV; (+1/0) at 1.19 eV; (0/−1) at 3.25 eV; (−1/−2) at 5.27 eV.", "Only the nearest neighbours are listed, so longer bonds may be left out.", "An element's sites are numbered in the order in which the structure lists them.", "Every value leaves out spin–orbit coupling, which in r²SCAN hardly changes the host's gap.", "The host was relaxed with its symmetry kept. On a coarser k-mesh that both codes took, VASP's gap with the supercell's PAW files differs from our DFT code's in HSE06 by +0.012 eV (+0.2%).", "DD-RSH-CAM's share of exact exchange comes from the electronic permittivity in r²SCAN, and wasn't made self-consistent. Fitted to the screening in the random-phase approximation on r²SCAN's bands, its inverse range is 1.45 Å⁻¹.", "The search can still miss a lower structure. In 91 settled defects of a random sample, twelve further random starting structures at each charge that they held lowered the least energy at some Fermi level by over 0.1 eV in 11, in r²SCAN's first supercell. The median of those falls was 0.4 eV (17% of the gap), and the largest 1.9 eV. Counting unstable charges too, 27 of 424 states fell by over 0.1 eV. This record's values include no such further random structures.", "To scale any error here, 0.1 eV is 1.6% of this crystal's gap in HSE06. The tests and other runs of ours that the methods' notes cite mostly used earlier builds of the programs."], "on r²SCAN": ["Aligned by the mean electrostatic potential, HSE06's valence-band top lies 0.83 eV below r²SCAN's, and its conduction-band bottom 0.31 eV above r²SCAN's, whose gap is 5.12 eV with the supercell's settings. Unless it is said below, a deep level stays put while those edges move, so its depth changes by that edge's shift.", "With r²SCAN, VASP also relaxed the states that are stable or nearly so in a larger supercell, of 160 atoms whose images lie 12.0 Å apart, and corrected them likewise. That changed their energies by 0.00 eV at +1, −0.01 eV at 0 and −0.03 eV at −1. The results include those changes, while the structures and the relaxation that follows a capture are the first cell's. Any other charge takes the change of the nearest one that was repeated. Counting from the valence-band top, the first cell alone gave (+1/0) at 2.09 eV; (0/−1) at 2.61 eV.", "At a charge of −1, with two unpaired electrons and 86% of the atoms' spin on one Ni, it has 6 O at 2.05 Å, where Al had 6 O at 1.92 Å. At a charge of 0, with one unpaired electron and 77% of the atoms' spin on one Ni, it has 6 O at 1.91 to 2.06 Å, where Al had 6 O at 1.92 Å. At a charge of +1, it has 6 O at 1.89 Å, where Al had 6 O at 1.92 Å.", "At a charge of 0 the defect can capture an electron from the conduction-band bottom, which frees 3.67 eV. The atoms then move, by 1.7 amu^½ Å in mass-weighted distance, and give 1.26 eV to phonons, so the emission peaks at 2.40 eV. Of that relaxation, 0.41 eV is the correction for the cell's size, mostly for the ions' polarisation beyond it. The motion and its forces are only those within the cell. By the forces that set off that motion, the phonons' mean energy is 76 meV, and so the Huang–Rhys factor is 17. That makes the band 0.73 eV wide at half its height in the cold, and 0.77 eV at 300 K. The two states' parabolas cross 1.1 eV up, which is the classical barrier to capture without light. Any error in HSE06's gap passes into these energies. Stiff modes rule the phonons' mean energy, so the Huang–Rhys factor is a lower bound. This isn't the light of a transition within Ni's own d or f shells, which wasn't calculated. The electron is taken from its band's edge, though by this method it first traps itself in this crystal, by perhaps 0.25 eV, which would lower the zero-phonon line by as much. In our tests of an earlier version of this method in GaN, emission peaks were 0.15 to 0.9 eV too low, or 4 to 26% of its gap.", "Where Ni has a partly filled d or f shell, its levels are less sure, since r²SCAN misplaces such a shell.", "O₂ is taken as no richer than at 1000 K and 1 bar, and all else is at 0 K. With the Fermi level less than 1.31 eV above the valence-band top, or less than 2.90 eV below the conduction-band bottom, its energy is below zero, so it would form until it had pushed the Fermi level back.", "At a charge of −2, where it isn't stable, the last carriers may be the band's own, which only so small a cell holds near the defect. The size correction reaches 1.7 eV in the first supercell, so the energy at a charge of −3 is less sure. HSE06 often makes so wide a gap too narrow, by a few tenths of an eV or, in the widest, by over 2 eV, so levels may lie further from one edge or both than is given, and one just inside the true gap may be missed. The edges' error also passes into the formation energies of charged states, and of those with a shallow or localised carrier.", "The chemical potentials rest on energies at 0 K in r²SCAN, by our DFT code, of the elements, the host and any competing phases, each relaxed within its symmetry and searched for lower magnetic states in small cells. Those phases were picked from lists of known and predicted crystals by earlier calculations and learned potentials' estimates, so one may have been missed. Unmeasured cells that seem to be only the host with a little of the guest weren't counted."], "on HSE06": ["Our DFT code then relaxed the perfect cell and eight of the defect's structures in HSE06, on the same lattice. The perfect cell's atoms moved by up to 0.01 Å, which gained 0.02 eV, and the defect's structures were given the same moves beforehand. The valence-band top and the gap of 6.28 eV are HSE06's by our DFT code for the crystal's own cell, whose atoms were relaxed likewise, but on a k-mesh and with its symmetry kept. That widened the gap by 0.03 eV.", "At each structure's end our DFT code searched for a lower electronic state, with the net spin free. The atoms were held in that search, so it can miss a state that is lower only once they have moved. For the states that count it found none more than 0.03 eV lower.", "At a charge of +1 the defect was also relaxed from the structure and spin that it has in DD-RSH-CAM, which gave no clearly lower state that it holds tightly. At a charge of 0 the defect was also relaxed from the structure and spin that it has in DD-RSH-CAM, which gave no clearly lower state that it holds tightly.", "With r²SCAN, VASP also relaxed the states that are stable or nearly so in a larger supercell, of 160 atoms whose images lie 12.0 Å apart, and corrected them likewise. That changed their energies by 0.00 eV at +1, −0.01 eV at 0 and −0.03 eV at −1. HSE06 wasn't run in that cell, and its energies at those charges are given the same changes. Any other charge takes the change of the nearest one that was repeated.", "As the Fermi level rises through the gap, the defect's charge goes from +1 to 0, then −1. (+1/0) lies 1.48 eV above the valence-band top and 4.81 eV below the conduction-band bottom. (0/−1) lies 2.10 eV above the valence-band top and 4.19 eV below the conduction-band bottom.", "Counting from the valence-band top, the study from r²SCAN's energies, in HSE06's gap of 6.25 eV on r²SCAN's structure, has (+1/0) at 2.08 eV; (0/−1) at 2.59 eV.", "At a charge of −1, with two unpaired electrons and 86% of the atoms' spin on one Ni, it has 6 O at 2.07 Å, where Al had 6 O at 1.93 Å. At a charge of 0, with one unpaired electron and 79% of the atoms' spin on one Ni, it has 6 O at 1.91 to 2.06 Å, where Al had 6 O at 1.93 Å. At a charge of +1, it has 6 O at 1.88 Å, where Al had 6 O at 1.93 Å.", "The defect's own relaxation in HSE06 gained 0.02 eV at +1, 0.01 eV at 0, 0.01 eV at −1, 0.18 eV at −2 and 0.02 eV at −3.", "At a charge of 0 the defect can capture an electron from the conduction-band bottom, which frees 4.19 eV. The atoms then move, by 1.8 amu^½ Å in mass-weighted distance, and give 1.42 eV to phonons, so the emission peaks at 2.76 eV. Of that relaxation, 0.43 eV is the correction for the cell's size, mostly for the ions' polarisation beyond it. The motion and its forces are only those within the cell. By the forces that set off that motion, the phonons' mean energy is 78 meV, and so the Huang–Rhys factor is 18. That makes the band 0.79 eV wide at half its height in the cold, and 0.83 eV at 300 K. The two states' parabolas cross 1.3 eV up, which is the classical barrier to capture without light. Any error in HSE06's gap passes into these energies. Stiff modes rule the phonons' mean energy, so the Huang–Rhys factor is a lower bound. This isn't the light of a transition within Ni's own d or f shells, which wasn't calculated. This hybrid's light, as it's calculated here, wasn't checked against measurement.", "Where Ni has a partly filled d or f shell, its levels are less sure, since its starting structures and spins come from semilocal functionals, and a hybrid too can misplace such a shell.", "HSE06 often makes so wide a gap too narrow, by a few tenths of an eV or, in the widest, by over 2 eV, so levels may lie further from one edge or both than is given, and one just inside the true gap may be missed."], "on DD-RSH-CAM": ["Our DFT code then relaxed the perfect cell and eight of the defect's structures in DD-RSH-CAM, on the same lattice. The perfect cell's atoms moved by up to 0.02 Å, which gained 0.08 eV, and the defect's structures were given the same moves beforehand. The valence-band top and the gap of 8.08 eV are DD-RSH-CAM's by our DFT code for the crystal's own cell, whose atoms were relaxed likewise, but on a k-mesh and with its symmetry kept. That widened the gap by 0.01 eV. DD-RSH-CAM's share of exact exchange falls from 100% at short range to 29% at long range, which is the inverse of the crystal's electronic permittivity, and is half way between at 0.3 Å.", "At each structure's end our DFT code searched for a lower electronic state, with the net spin free. The atoms were held in that search, so it can miss a state that is lower only once they have moved. At a charge of +1 the state that counts is that search's, with opposed moments and no net spin, and lies 0.13 eV below the state with no net spin from which the search began, which is part of its gain on relaxing. At a charge of 0 the state that counts is that search's, with three unpaired electrons, and lies 0.72 eV below the state with one unpaired electron from which the search began, which is part of its gain on relaxing. At a charge of −3 the state that counts is that search's, with opposed moments and no net spin, and lies 0.51 eV below the state with no net spin from which the search began, which is part of its gain on relaxing.", "At a charge of +1 the defect was also relaxed from the structure and spin that it has in HSE06, which gave no clearly lower state that it holds tightly. At a charge of 0 the defect was also relaxed from the structure and spin that it has in HSE06, which gave no clearly lower state that it holds tightly.", "With r²SCAN, VASP also relaxed the states that are stable or nearly so in a larger supercell, of 160 atoms whose images lie 12.0 Å apart, and corrected them likewise. That changed their energies by 0.00 eV at +1, −0.01 eV at 0 and −0.03 eV at −1. DD-RSH-CAM wasn't run in that cell, and its energies at those charges are given the same changes. Any other charge takes the change of the nearest one that was repeated.", "As the Fermi level rises through the gap, the defect's charge goes from +1 to 0, then −1, then −2. (+1/0) lies 0.70 eV above the valence-band top and 7.37 eV below the conduction-band bottom. (0/−1) lies 2.95 eV above the valence-band top and 5.13 eV below the conduction-band bottom. (−1/−2) lies 7.91 eV above the valence-band top and 0.17 eV below the conduction-band bottom.", "Counting from the valence-band top, the study from r²SCAN's energies, in HSE06's gap of 6.3 eV, has (+1/0) at 2.08 eV; (0/−1) at 2.59 eV. That puts (+1/0) 4.18 eV and (0/−1) 3.67 eV below HSE06's conduction-band bottom.", "At a charge of −1, with two unpaired electrons and 91% of the atoms' spin on one Ni, it has 6 O at 2.07 Å, where Al had 6 O at 1.92 Å. At a charge of 0, with three unpaired electrons and 83% of the atoms' spin on one Ni, it has 6 O at 1.97 Å, where Al had 6 O at 1.92 Å. At a charge of −2, with one unpaired electron and 62% of the atoms' spin on one Ni, it has 6 O at 2.07 Å, where Al had 6 O at 1.92 Å. At a charge of +1, it has 6 O at 1.91 Å, where Al had 6 O at 1.92 Å.", "The defect's own relaxation in DD-RSH-CAM gained 0.21 eV at +1, 0.73 eV at 0, 0.03 eV at −1, 0.29 eV at −2 and 0.61 eV at −3.", "At a charge of 0 the defect can capture an electron from the conduction-band bottom, which frees 5.13 eV. The atoms then move, by 1.5 amu^½ Å in mass-weighted distance, and give 1.21 eV to phonons, so the emission peaks at 3.93 eV. Of that relaxation, 0.45 eV is the correction for the cell's size, mostly for the ions' polarisation beyond it. The motion and its forces are only those within the cell. By the forces that set off that motion, the phonons' mean energy is 80 meV, and so the Huang–Rhys factor is 15. That makes the band 0.73 eV wide at half its height in the cold, and 0.77 eV at 300 K. The two states' parabolas cross 3.2 eV up, which is the classical barrier to capture without light. Any error in DD-RSH-CAM's gap passes into these energies. Stiff modes rule the phonons' mean energy, so the Huang–Rhys factor is a lower bound. This isn't the light of a transition within Ni's own d or f shells, which wasn't calculated. This hybrid's light, as it's calculated here, wasn't checked against measurement.", "Where Ni has a partly filled d or f shell, its levels are less sure, since its starting structures and spins come from semilocal functionals, and a hybrid too can misplace such a shell. That near the conduction-band bottom, and at so high a charge, (−1/−2) may not lie in the gap at all, given the error of the correction for the cell's size.", "In the study in r²SCAN, the last electron at a charge of −2 is bound hardly more deeply, if at all, than one that traps itself in the perfect crystal, which gains perhaps 0.25 eV with its self-interaction avoided. So it may belong or pass to the host, and that charge may not be stable. In our tests on oxides of Zn, Cd or main-group metals, DD-RSH-CAM's gap was usually wider than the measured one, in nine of them by 0.7 eV on average. So this gap may be too wide, and levels may lie nearer one edge or both than is given."]}, "run_times": ["HSE06 single point, with a search for lower states, in our DFT code, 2 runs (80 atoms): 205 to 548 s each on 8 vCPUs (AMD EPYC, Intel Xeon).", "HSE06 relaxation, with a search for lower states, in our DFT code, 9 runs (80 atoms): 130 to 3,435 s each on 8 vCPUs (AMD EPYC, Intel Xeon).", "HSE06 band edges of the host in our DFT code (80 atoms): 66 s on 16 vCPUs (AMD EPYC).", "HSE06 relaxation of the host's own cell in our DFT code (80 atoms): 94 s on 8 vCPUs (AMD EPYC).", "HSE06 band edges of the host in our DFT code (80 atoms): 434 s on 8 vCPUs (Intel Xeon).", "DD-RSH-CAM single point, with a search for lower states, in our DFT code, 2 runs (80 atoms): 325 to 802 s each on 8 vCPUs (AMD EPYC, Intel Xeon).", "DD-RSH-CAM relaxation, with a search for lower states, in our DFT code, 9 runs (80 atoms): 237 to 7,055 s each on 8 vCPUs (AMD EPYC, Intel Xeon).", "DD-RSH-CAM band edges of the host in our DFT code (80 atoms): 80 s on 16 vCPUs (AMD EPYC).", "DD-RSH-CAM relaxation of the host's own cell in our DFT code (80 atoms): 570 s on 8 vCPUs (Intel Xeon).", "DD-RSH-CAM band edges of the host in our DFT code (80 atoms): 540 s on 8 vCPUs (Intel Xeon).", "HSE06 single point of a reference in our DFT code, 2 runs (1 atoms): 11 to 104 s each on 8 vCPUs (AMD EPYC).", "r²SCAN single point, with a search for lower states, in our DFT code, 4 runs (80 atoms): 51 to 243 s each on 8 vCPUs (AMD EPYC, Intel Xeon).", "r²SCAN single point of a reference in our DFT code, 2 runs (1 atoms): 3 to 5 s each on 8 vCPUs (AMD EPYC).", "G₀W₀ of the host in our DFT code (80 atoms): 156 s on 16 vCPUs (Intel Xeon).", "G₀W₀ of a doped supercell in our DFT code (80 atoms): 64 s on 16 vCPUs (AMD EPYC)."]}